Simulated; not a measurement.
{"formula": "C10H16Li4N2O10", "space_group": "P-1", "property": "infrared spectrum", "method": {"name": "r²SCAN+rVV10, from the harmonic vibrations at Γ and the Born charges, with the response to a field in r²SCAN", "program": "dft", "known_error": "In our tests of r²SCAN on 200 measured infrared and Raman lines of 41 crystals, half of the frequencies were within 1.6% and nine in ten within 7%, soft ones worst, but no intensity was compared with a measurement."}, "notes": ["By symmetry, the optical modes are 63Ag, seen in Raman spectra alone; and 60Au, seen in infrared spectra alone.", "Only a few kinds of bond are examined in naming a mode's motion, so it may also stretch others.", "The lines are at their harmonic, transverse frequencies. Stability away from Γ wasn't calculated. Intensities are areas, averaged over directions and for a mole of the formula as it's written. A relative one has the largest as 100, and is null where symmetry forbids the line. Only the main shares of the kinetic energy are given.", "Harmonic stretches of bonds to H lie several per cent above the real ones.", "The remaining notes are on the crystal's structure and ground state.", "The gap in r²SCAN+rVV10 is typically 20 to 30% too narrow, by our tests."], "caution": "The crystal's structure or ground state is in some doubt; see the notes after the results.", "structure": {"cell": {"a": 5.383, "b": 8.376, "c": 8.357, "alpha": 90.74, "beta": 92.82, "gamma": 111.86}, "sites": [["Li", "2i", 0.0876, 0.3043, 0.408], ["Li", "2i", 0.1112, 0.9143, 0.3583], ["C", "2i", 0.0388, 0.0968, 0.01], ["C", "2i", 0.0261, 0.4267, 0.736], ["C", "2i", 0.1561, 0.3676, 0.877], ["C", "2i", 0.3362, 0.0141, 0.7065], ["C", "2i", 0.379, 0.1716, 0.8142], ["O", "2i", 0.0522, 0.6709, 0.389], ["O", "2i", 0.0016, 0.5682, 0.7533], ["O", "2i", 0.1125, 0.9443, 0.6292], ["O", "2i", 0.4563, 0.3236, 0.4282], ["O", "2i", 0.4692, 0.0328, 0.3025], ["N", "2i", 0.1322, 0.1875, 0.8618], ["H", "2i", -0.0658, 0.6124, 0.014], ["H", "2i", 0.1346, 0.8744, 0.9577], ["H", "2i", 0.1932, 0.1468, 0.1088], ["H", "2i", 0.3661, 0.4571, 0.8886], ["H", "2i", 0.4866, 0.2817, 0.7425], ["H", "2i", 0.6164, 0.3759, 0.4978], ["H", "2i", 0.4847, 0.2243, 0.3794], ["H", "2i", 0.5146, 0.1733, 0.9178]], "relaxed_in": "r²SCAN+rVV10", "starting_structure": "a measured one from the Crystallography Open Database"}, "values": {"infrared_active_lines": 60, "strongest_line_cm-1": 3302, "its_intensity_km_per_mol": 3618, "total_intensity_km_per_mol": 16458, "highest_polar_longitudinal_frequency_cm-1": 3721, "lines": [{"frequency_cm-1": 61, "symmetry": "Ag", "relative_intensity": null, "raman_active": true, "kinetic_energy": "O 47%, C 30%"}, {"frequency_cm-1": 75, "symmetry": "Au", "relative_intensity": 0, "raman_active": false, "kinetic_energy": "O 67%, C 20%", "motion": "bends C₁₀H₁₂O₈N₂ groups"}, {"frequency_cm-1": 89, "symmetry": "Au", "relative_intensity": 0, "raman_active": false, "kinetic_energy": "O 48%, C 28%", "motion": "bends C₁₀H₁₂O₈N₂ groups"}, {"frequency_cm-1": 92, "symmetry": "Ag", "relative_intensity": null, "raman_active": true, "kinetic_energy": "O 71%, C 17%"}, {"frequency_cm-1": 98, "symmetry": "Ag", "relative_intensity": null, "raman_active": true, "kinetic_energy": "O 73%, C 17%", "motion": "bends C₁₀H₁₂O₈N₂ groups"}, {"frequency_cm-1": 102, "symmetry": "Ag", "relative_intensity": null, "raman_active": true, "kinetic_energy": "O 75%"}, {"frequency_cm-1": 110, "symmetry": "Au", "relative_intensity": 0, "raman_active": false, "kinetic_energy": "O 57%, C 25%", "motion": "bends C₁₀H₁₂O₈N₂ groups"}, {"frequency_cm-1": 113, "symmetry": "Ag", "relative_intensity": null, "raman_active": true, "kinetic_energy": "O 76%"}, {"frequency_cm-1": 125, "symmetry": "Au", "relative_intensity": 0, "raman_active": false, "kinetic_energy": "O 61%, C 30%", "motion": "bends C₁₀H₁₂O₈N₂ groups"}, {"frequency_cm-1": 136, "symmetry": "Au", "relative_intensity": 0, "raman_active": false, "kinetic_energy": "O 43%, C 35%, H 21%", "motion": "bends C₁₀H₁₂O₈N₂ groups"}, {"frequency_cm-1": 143, "symmetry": "Au", "relative_intensity": 0, "raman_active": false, "kinetic_energy": "O 67%, C 21%", "motion": "bends C₁₀H₁₂O₈N₂ groups"}, {"frequency_cm-1": 146, "symmetry": "Ag", "relative_intensity": null, "raman_active": true, "kinetic_energy": "O 66%", "motion": "bends C₁₀H₁₂O₈N₂ groups"}, {"frequency_cm-1": 160, "symmetry": "Ag", "relative_intensity": null, "raman_active": true, "kinetic_energy": "O 58%, C 18%"}, {"frequency_cm-1": 172, "symmetry": "Au", "relative_intensity": 2, "raman_active": false, "kinetic_energy": "O 77%", "motion": "bends C₁₀H₁₂O₈N₂ groups"}, {"frequency_cm-1": 174, "symmetry": "Ag", "relative_intensity": null, "raman_active": true, "kinetic_energy": "O 60%, C 24%"}, {"frequency_cm-1": 177, "symmetry": "Au", "relative_intensity": 0, "raman_active": false, "kinetic_energy": "O 74%", "motion": "bends C₁₀H₁₂O₈N₂ groups"}, {"frequency_cm-1": 193, "symmetry": "Ag", "relative_intensity": null, "raman_active": true, "kinetic_energy": "C 36%, H 32%, O 27%", "motion": "bends C₁₀H₁₂O₈N₂ groups"}, {"frequency_cm-1": 198, "symmetry": "Au", "relative_intensity": 0, "raman_active": false, "kinetic_energy": "O 86%"}, {"frequency_cm-1": 199, "symmetry": "Ag", "relative_intensity": null, "raman_active": true, "kinetic_energy": "O 65%", "motion": "bends C₁₀H₁₂O₈N₂ groups"}, {"frequency_cm-1": 211, "symmetry": "Ag", "relative_intensity": null, "raman_active": true, "kinetic_energy": "O 82%"}, {"frequency_cm-1": 231, "symmetry": "Au", "relative_intensity": 2, "raman_active": false, "kinetic_energy": "O 65%, C 18%"}, {"frequency_cm-1": 237, "symmetry": "Ag", "relative_intensity": null, "raman_active": true, "kinetic_energy": "O 71%"}, {"frequency_cm-1": 244, "symmetry": "Ag", "relative_intensity": null, "raman_active": true, "kinetic_energy": "O 46%, C 30%", "motion": "bends C₁₀H₁₂O₈N₂ groups"}, {"frequency_cm-1": 262, "symmetry": "Au", "relative_intensity": 0, "raman_active": false, "kinetic_energy": "O 42%, C 36%", "motion": "bends C₁₀H₁₂O₈N₂ groups"}, {"frequency_cm-1": 280, "symmetry": "Au", "relative_intensity": 3, "raman_active": false, "kinetic_energy": "Li 40%, O 28%, C 19%"}, {"frequency_cm-1": 282, "symmetry": "Ag", "relative_intensity": null, "raman_active": true, "kinetic_energy": "C 29%, Li 28%, H 23%", "motion": "bends C₁₀H₁₂O₈N₂ groups"}, {"frequency_cm-1": 297, "symmetry": "Au", "relative_intensity": 4, "raman_active": false, "kinetic_energy": "Li 50%, O 25%, C 17%"}, {"frequency_cm-1": 315, "symmetry": "Ag", "relative_intensity": null, "raman_active": true, "kinetic_energy": "Li 47%, C 21%"}, {"frequency_cm-1": 326, "symmetry": "Ag", "relative_intensity": null, "raman_active": true, "kinetic_energy": "O 44%, C 22%, Li 18%", "motion": "bends C₁₀H₁₂O₈N₂ groups"}, {"frequency_cm-1": 368, "symmetry": "Au", "relative_intensity": 3, "raman_active": false, "kinetic_energy": "O 30%, Li 23%, H 22%", "motion": "bends C₁₀H₁₂O₈N₂ groups"}, {"frequency_cm-1": 371, "symmetry": "Ag", "relative_intensity": null, "raman_active": true, "kinetic_energy": "O 35%, C 23%, Li 17%", "motion": "bends C₁₀H₁₂O₈N₂ groups"}, {"frequency_cm-1": 380, "symmetry": "Au", "relative_intensity": 16, "raman_active": false, "kinetic_energy": "Li 55%, O 24%"}, {"frequency_cm-1": 401, "symmetry": "Ag", "relative_intensity": null, "raman_active": true, "kinetic_energy": "Li 48%, O 24%"}, {"frequency_cm-1": 403, "symmetry": "Au", "relative_intensity": 3, "raman_active": false, "kinetic_energy": "Li 40%, O 21%, C 20%"}, {"frequency_cm-1": 423, "symmetry": "Ag", "relative_intensity": null, "raman_active": true, "kinetic_energy": "Li 36%, N 26%, O 17%", "motion": "bends C₁₀H₁₂O₈N₂ groups"}, {"frequency_cm-1": 428, "symmetry": "Au", "relative_intensity": 4, "raman_active": false, "kinetic_energy": "H 35%, Li 22%, C 18%", "motion": "bends C₁₀H₁₂O₈N₂ groups"}, {"frequency_cm-1": 434, "symmetry": "Au", "relative_intensity": 1, "raman_active": false, "kinetic_energy": "H 42%, Li 23%, C 17%", "motion": "bends C₁₀H₁₂O₈N₂ groups"}, {"frequency_cm-1": 453, "symmetry": "Ag", "relative_intensity": null, "raman_active": true, "kinetic_energy": "Li 64%"}, {"frequency_cm-1": 469, "symmetry": "Au", "relative_intensity": 9, "raman_active": false, "kinetic_energy": "Li 72%"}, {"frequency_cm-1": 481, "symmetry": "Ag", "relative_intensity": null, "raman_active": true, "kinetic_energy": "H 53%, Li 16%"}, {"frequency_cm-1": 483, "symmetry": "Ag", "relative_intensity": null, "raman_active": true, "kinetic_energy": "Li 68%, O 17%"}, {"frequency_cm-1": 484, "symmetry": "Au", "relative_intensity": 1, "raman_active": false, "kinetic_energy": "N 31%, O 29%", "motion": "bends C₁₀H₁₂O₈N₂ groups"}, {"frequency_cm-1": 495, "symmetry": "Ag", "relative_intensity": null, "raman_active": true, "kinetic_energy": "Li 67%"}, {"frequency_cm-1": 497, "symmetry": "Au", "relative_intensity": 0, "raman_active": false, "kinetic_energy": "Li 41%, H 41%, O 16%"}, {"frequency_cm-1": 510, "symmetry": "Au", "relative_intensity": 12, "raman_active": false, "kinetic_energy": "Li 68%, O 21%"}, {"frequency_cm-1": 512, "symmetry": "Ag", "relative_intensity": null, "raman_active": true, "kinetic_energy": "H 40%, Li 22%, O 18%"}, {"frequency_cm-1": 543, "symmetry": "Ag", "relative_intensity": null, "raman_active": true, "kinetic_energy": "Li 58%, O 23%"}, {"frequency_cm-1": 548, "symmetry": "Au", "relative_intensity": 3, "raman_active": false, "kinetic_energy": "Li 56%, O 16%"}, {"frequency_cm-1": 559, "symmetry": "Au", "relative_intensity": 2, "raman_active": false, "kinetic_energy": "C 44%, H 30%, O 17%", "motion": "bends C₁₀H₁₂O₈N₂ groups"}, {"frequency_cm-1": 574, "symmetry": "Ag", "relative_intensity": null, "raman_active": true, "kinetic_energy": "H 40%, C 40%, O 15%", "motion": "bends C₁₀H₁₂O₈N₂ groups"}, {"frequency_cm-1": 584, "symmetry": "Au", "relative_intensity": 13, "raman_active": false, "kinetic_energy": "H 74%", "motion": "turns H₂O groups"}, {"frequency_cm-1": 590, "symmetry": "Ag", "relative_intensity": null, "raman_active": true, "kinetic_energy": "H 68%", "motion": "turns H₂O groups"}, {"frequency_cm-1": 608, "symmetry": "Au", "relative_intensity": 3, "raman_active": false, "kinetic_energy": "C 51%, H 27%, O 15%", "motion": "bends C₁₀H₁₂O₈N₂ groups"}, {"frequency_cm-1": 614, "symmetry": "Ag", "relative_intensity": null, "raman_active": true, "kinetic_energy": "H 33%, C 28%, O 24%", "motion": "bends C₁₀H₁₂O₈N₂ groups"}, {"frequency_cm-1": 624, "symmetry": "Au", "relative_intensity": 6, "raman_active": false, "kinetic_energy": "O 37%, C 26%, N 16%", "motion": "bends C₁₀H₁₂O₈N₂ groups"}, {"frequency_cm-1": 646, "symmetry": "Ag", "relative_intensity": null, "raman_active": true, "kinetic_energy": "C 37%, O 33%, N 15%", "motion": "bends C₁₀H₁₂O₈N₂ groups"}, {"frequency_cm-1": 714, "symmetry": "Au", "relative_intensity": 6, "raman_active": false, "kinetic_energy": "O 43%, C 43%", "motion": "bends C₁₀H₁₂O₈N₂ groups"}, {"frequency_cm-1": 721, "symmetry": "Ag", "relative_intensity": null, "raman_active": true, "kinetic_energy": "C 44%, O 42%", "motion": "bends C₁₀H₁₂O₈N₂ groups"}, {"frequency_cm-1": 739, "symmetry": "Au", "relative_intensity": 3, "raman_active": false, "kinetic_energy": "O 42%, C 41%", "motion": "bends C₁₀H₁₂O₈N₂ groups"}, {"frequency_cm-1": 743, "symmetry": "Ag", "relative_intensity": null, "raman_active": true, "kinetic_energy": "C 44%, O 41%", "motion": "bends C₁₀H₁₂O₈N₂ groups"}, {"frequency_cm-1": 773, "symmetry": "Au", "relative_intensity": 14, "raman_active": false, "kinetic_energy": "H 88%", "motion": "turns H₂O groups"}, {"frequency_cm-1": 782, "symmetry": "Ag", "relative_intensity": null, "raman_active": true, "kinetic_energy": "H 90%", "motion": "turns H₂O groups"}, {"frequency_cm-1": 800, "symmetry": "Au", "relative_intensity": 0, "raman_active": false, "kinetic_energy": "H 80%, C 17%", "motion": "bends C₁₀H₁₂O₈N₂ groups"}, {"frequency_cm-1": 914, "symmetry": "Au", "relative_intensity": 3, "raman_active": false, "kinetic_energy": "C 61%, N 17%", "motion": "stretches C–N symmetrically"}, {"frequency_cm-1": 932, "symmetry": "Ag", "relative_intensity": null, "raman_active": true, "kinetic_energy": "C 48%, O 34%"}, {"frequency_cm-1": 934, "symmetry": "Ag", "relative_intensity": null, "raman_active": true, "kinetic_energy": "C 47%, O 42%", "motion": "stretches C–C"}, {"frequency_cm-1": 936, "symmetry": "Au", "relative_intensity": 3, "raman_active": false, "kinetic_energy": "O 46%, C 42%", "motion": "stretches C–C"}, {"frequency_cm-1": 946, "symmetry": "Au", "relative_intensity": 0, "raman_active": false, "kinetic_energy": "C 49%, O 28%, H 19%"}, {"frequency_cm-1": 970, "symmetry": "Ag", "relative_intensity": null, "raman_active": true, "kinetic_energy": "C 59%, H 18%", "motion": "stretches C–N symmetrically"}, {"frequency_cm-1": 986, "symmetry": "Au", "relative_intensity": 1, "raman_active": false, "kinetic_energy": "C 59%, H 29%", "motion": "bends C₁₀H₁₂O₈N₂ groups"}, {"frequency_cm-1": 988, "symmetry": "Ag", "relative_intensity": null, "raman_active": true, "kinetic_energy": "C 56%, H 35%", "motion": "bends C₁₀H₁₂O₈N₂ groups"}, {"frequency_cm-1": 991, "symmetry": "Au", "relative_intensity": 2, "raman_active": false, "kinetic_energy": "C 58%, H 28%", "motion": "bends C₁₀H₁₂O₈N₂ groups"}, {"frequency_cm-1": 995, "symmetry": "Ag", "relative_intensity": null, "raman_active": true, "kinetic_energy": "C 62%, H 26%", "motion": "bends C₁₀H₁₂O₈N₂ groups"}, {"frequency_cm-1": 1070, "symmetry": "Ag", "relative_intensity": null, "raman_active": true, "kinetic_energy": "C 64%, H 24%"}, {"frequency_cm-1": 1104, "symmetry": "Ag", "relative_intensity": null, "raman_active": true, "kinetic_energy": "C 51%, H 36%", "motion": "bends C₁₀H₁₂O₈N₂ groups"}, {"frequency_cm-1": 1129, "symmetry": "Au", "relative_intensity": 2, "raman_active": false, "kinetic_energy": "N 39%, C 35%, H 26%", "motion": "stretches C–N antisymmetrically"}, {"frequency_cm-1": 1134, "symmetry": "Au", "relative_intensity": 5, "raman_active": false, "kinetic_energy": "N 40%, C 37%, H 22%", "motion": "stretches C–N antisymmetrically"}, {"frequency_cm-1": 1137, "symmetry": "Ag", "relative_intensity": null, "raman_active": true, "kinetic_energy": "C 39%, H 33%, N 27%"}, {"frequency_cm-1": 1190, "symmetry": "Ag", "relative_intensity": null, "raman_active": true, "kinetic_energy": "H 35%, C 33%, N 32%"}, {"frequency_cm-1": 1240, "symmetry": "Au", "relative_intensity": 1, "raman_active": false, "kinetic_energy": "H 92%", "motion": "bends C₁₀H₁₂O₈N₂ groups"}, {"frequency_cm-1": 1282, "symmetry": "Ag", "relative_intensity": null, "raman_active": true, "kinetic_energy": "H 78%", "motion": "bends C₁₀H₁₂O₈N₂ groups"}, {"frequency_cm-1": 1284, "symmetry": "Au", "relative_intensity": 5, "raman_active": false, "kinetic_energy": "H 77%, C 16%", "motion": "bends C₁₀H₁₂O₈N₂ groups"}, {"frequency_cm-1": 1292, "symmetry": "Ag", "relative_intensity": null, "raman_active": true, "kinetic_energy": "H 71%, C 19%", "motion": "bends C₁₀H₁₂O₈N₂ groups"}, {"frequency_cm-1": 1306, "symmetry": "Au", "relative_intensity": 2, "raman_active": false, "kinetic_energy": "H 83%", "motion": "bends C₁₀H₁₂O₈N₂ groups"}, {"frequency_cm-1": 1340, "symmetry": "Au", "relative_intensity": 0, "raman_active": false, "kinetic_energy": "H 69%, C 19%", "motion": "bends C₁₀H₁₂O₈N₂ groups"}, {"frequency_cm-1": 1340, "symmetry": "Ag", "relative_intensity": null, "raman_active": true, "kinetic_energy": "H 75%, C 18%", "motion": "bends C₁₀H₁₂O₈N₂ groups"}, {"frequency_cm-1": 1354, "symmetry": "Ag", "relative_intensity": null, "raman_active": true, "kinetic_energy": "H 83%", "motion": "bends C₁₀H₁₂O₈N₂ groups"}, {"frequency_cm-1": 1357, "symmetry": "Au", "relative_intensity": 6, "raman_active": false, "kinetic_energy": "H 68%, C 18%", "motion": "bends C₁₀H₁₂O₈N₂ groups"}, {"frequency_cm-1": 1373, "symmetry": "Ag", "relative_intensity": null, "raman_active": true, "kinetic_energy": "H 73%, C 18%", "motion": "bends C₁₀H₁₂O₈N₂ groups"}, {"frequency_cm-1": 1382, "symmetry": "Au", "relative_intensity": 0, "raman_active": false, "kinetic_energy": "H 72%, C 18%", "motion": "bends C₁₀H₁₂O₈N₂ groups"}, {"frequency_cm-1": 1405, "symmetry": "Au", "relative_intensity": 33, "raman_active": false, "kinetic_energy": "C 53%, O 30%, H 18%", "motion": "stretches C–O"}, {"frequency_cm-1": 1412, "symmetry": "Ag", "relative_intensity": null, "raman_active": true, "kinetic_energy": "C 49%, O 27%, H 23%", "motion": "stretches C–O symmetrically"}, {"frequency_cm-1": 1419, "symmetry": "Au", "relative_intensity": 14, "raman_active": false, "kinetic_energy": "H 42%, C 38%, O 21%"}, {"frequency_cm-1": 1424, "symmetry": "Ag", "relative_intensity": null, "raman_active": true, "kinetic_energy": "H 75%, C 23%", "motion": "bends C₁₀H₁₂O₈N₂ groups"}, {"frequency_cm-1": 1435, "symmetry": "Ag", "relative_intensity": null, "raman_active": true, "kinetic_energy": "H 58%, C 28%", "motion": "bends C₁₀H₁₂O₈N₂ groups"}, {"frequency_cm-1": 1450, "symmetry": "Au", "relative_intensity": 6, "raman_active": false, "kinetic_energy": "H 56%, C 30%", "motion": "bends C₁₀H₁₂O₈N₂ groups"}, {"frequency_cm-1": 1453, "symmetry": "Ag", "relative_intensity": null, "raman_active": true, "kinetic_energy": "H 41%, C 37%, O 20%"}, {"frequency_cm-1": 1467, "symmetry": "Ag", "relative_intensity": null, "raman_active": true, "kinetic_energy": "H 81%", "motion": "bends C₁₀H₁₂O₈N₂ groups"}, {"frequency_cm-1": 1478, "symmetry": "Au", "relative_intensity": 1, "raman_active": false, "kinetic_energy": "H 81%", "motion": "bends C₁₀H₁₂O₈N₂ groups"}, {"frequency_cm-1": 1488, "symmetry": "Ag", "relative_intensity": null, "raman_active": true, "kinetic_energy": "H 75%, C 19%", "motion": "bends C₁₀H₁₂O₈N₂ groups"}, {"frequency_cm-1": 1489, "symmetry": "Au", "relative_intensity": 2, "raman_active": false, "kinetic_energy": "H 86%", "motion": "bends C₁₀H₁₂O₈N₂ groups"}, {"frequency_cm-1": 1603, "symmetry": "Au", "relative_intensity": 52, "raman_active": false, "kinetic_energy": "C 71%, O 26%", "motion": "stretches C–O antisymmetrically"}, {"frequency_cm-1": 1611, "symmetry": "Ag", "relative_intensity": null, "raman_active": true, "kinetic_energy": "C 68%, O 27%", "motion": "stretches C–O antisymmetrically"}, {"frequency_cm-1": 1617, "symmetry": "Ag", "relative_intensity": null, "raman_active": true, "kinetic_energy": "C 69%, O 27%", "motion": "stretches C–O antisymmetrically"}, {"frequency_cm-1": 1627, "symmetry": "Au", "relative_intensity": 36, "raman_active": false, "kinetic_energy": "C 51%, H 27%, O 23%", "motion": "stretches C–O antisymmetrically"}, {"frequency_cm-1": 1693, "symmetry": "Ag", "relative_intensity": null, "raman_active": true, "kinetic_energy": "H 90%", "motion": "bends H₂O groups"}, {"frequency_cm-1": 1712, "symmetry": "Au", "relative_intensity": 26, "raman_active": false, "kinetic_energy": "H 69%, C 18%", "motion": "bends H₂O groups"}, {"frequency_cm-1": 2954, "symmetry": "Ag", "relative_intensity": null, "raman_active": true, "kinetic_energy": "H 94%", "motion": "stretches C–H"}, {"frequency_cm-1": 2955, "symmetry": "Au", "relative_intensity": 4, "raman_active": false, "kinetic_energy": "H 94%", "motion": "stretches C–H"}, {"frequency_cm-1": 2958, "symmetry": "Ag", "relative_intensity": null, "raman_active": true, "kinetic_energy": "H 94%", "motion": "stretches C–H"}, {"frequency_cm-1": 2972, "symmetry": "Au", "relative_intensity": 3, "raman_active": false, "kinetic_energy": "H 94%", "motion": "stretches C–H"}, {"frequency_cm-1": 2989, "symmetry": "Au", "relative_intensity": 2, "raman_active": false, "kinetic_energy": "H 94%", "motion": "stretches C–H"}, {"frequency_cm-1": 2991, "symmetry": "Ag", "relative_intensity": null, "raman_active": true, "kinetic_energy": "H 94%", "motion": "stretches C–H"}, {"frequency_cm-1": 3053, "symmetry": "Ag", "relative_intensity": null, "raman_active": true, "kinetic_energy": "H 92%", "motion": "stretches C–H"}, {"frequency_cm-1": 3061, "symmetry": "Ag", "relative_intensity": null, "raman_active": true, "kinetic_energy": "H 91%", "motion": "stretches C–H antisymmetrically"}, {"frequency_cm-1": 3063, "symmetry": "Au", "relative_intensity": 3, "raman_active": false, "kinetic_energy": "H 91%", "motion": "stretches C–H"}, {"frequency_cm-1": 3071, "symmetry": "Ag", "relative_intensity": null, "raman_active": true, "kinetic_energy": "H 92%", "motion": "stretches C–H"}, {"frequency_cm-1": 3071, "symmetry": "Au", "relative_intensity": 0, "raman_active": false, "kinetic_energy": "H 92%", "motion": "stretches C–H"}, {"frequency_cm-1": 3076, "symmetry": "Au", "relative_intensity": 2, "raman_active": false, "kinetic_energy": "H 91%", "motion": "stretches C–H"}, {"frequency_cm-1": 3302, "symmetry": "Au", "relative_intensity": 100, "raman_active": false, "kinetic_energy": "H 94%", "motion": "stretches O–H"}, {"frequency_cm-1": 3312, "symmetry": "Ag", "relative_intensity": null, "raman_active": true, "kinetic_energy": "H 94%", "motion": "stretches O–H"}, {"frequency_cm-1": 3714, "symmetry": "Ag", "relative_intensity": null, "raman_active": true, "kinetic_energy": "H 94%", "motion": "stretches O–H"}, {"frequency_cm-1": 3715, "symmetry": "Au", "relative_intensity": 21, "raman_active": false, "kinetic_energy": "H 94%", "motion": "stretches O–H"}]}, "ground_state": {"method": "r²SCAN+rVV10", "program": "dft", "energy_above_hull_meV_per_atom": 122, "magnetic_order": "none"}, "notes_on_the_results": {"notes": ["The Born charges, as means over directions and each element's atoms, are 1.10 for Li, 0.82 for C, −1.33 for O, −0.85 for N and 0.15 for H. A line's dipole needn't follow from the mean Born charges, since their principal values run from −0.33 to 2.77 for C, from −2.50 to −0.63 for O and from −0.22 to 1.38 for H.", "The remaining notes are on the crystal's structure and ground state.", "The crystal's relaxation moved far from the starting structure.", "Its volume ends 8% smaller than in the measured structure from which it began."]}, "run_times": {"this_property": ["r²SCAN+rVV10 finite-difference Γ-point phonons with their ground state (42 atoms, 32 k-points): 15 min on 16 vCPUs (Intel Xeon).", "r²SCAN DFPT permittivity and Born charges with their ground state (42 atoms, 32 k-points, further k-points of its own for the field's response): 25 s on 16 vCPUs (Intel Xeon).", "Together these used 4.1 vCPU-hours."]}}